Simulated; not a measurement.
{"formula": "FeRhSb6", "space_group": "C2/m", "property": "relaxed structure and formation energy", "method": {"name": "r²SCAN", "program": "dft", "known_error": "On magnetic metals in our tests, it missed measured formation enthalpies by 0.08 eV per atom and volumes by 2% on average. Its competing phases and elements may have used any of our builds. Put on one zero, their energies agreed within 0.13 meV per atom in nine of ten, but about one magnetic run in fifty ended in another state."}, "notes": ["A learned potential took the relaxation's first steps, and DFT finished it. No distortion of lower symmetry was looked for, except any that an order of spins or orbitals brings, so the crystal may be unstable against one.", "The values with spin–orbit coupling rest on a further run, with no atom moved and the spins started along c. All the others leave it out.", "The hull is built from a list of measured and predicted phases of these elements, in the same method. Most of those were relaxed by a learned potential and then loosely by DFT, which in a few left the potential's cell as it was.", "In our tests the cohesive energies of 22 transition metals missed by 0.4 eV per atom on average, and a compound carries its elements' errors in proportion.", "The states at the Fermi level are averaged over about 0.1 eV.", "A label such as Sb1 counts that element's sites, in the structure's order.", "The formation energy is relative to ferromagnetic bcc Fe, fcc Rh and rhombohedral Sb.", "Our list of phases has no other structure of this formula, so none was compared.", "r²SCAN puts the magnetic metals Cr, Fe and Co too low in energy beside many of their compounds, so one that has been made can seem unstable, most of all where that element is among its competing phases. In our tests, the formation energies of CoSb, Co₂P, Zr₂Co, HfCo₂, FeGe, FeSi and Cr₃Si lay about 0.1 to 0.2 eV per atom above measured ones, but those of Pt's alloys with Cr or Fe (CrPt₃, FePt, FePt₃ and Fe₃Pt) lay about as far below.", "r²SCAN can give a metal moments that are too large, or that the real one lacks, and can choose the wrong order."], "values": {"formation_energy_eV_per_atom": -0.196, "energy_above_hull_meV_per_atom": 26, "cohesive_energy_eV_per_atom": 3.37, "band_gap_eV": 0.0, "states_at_fermi_level_per_eV_per_atom": 0.05, "unenhanced_sommerfeld_coefficient_mJ_per_K2_per_mol_of_atoms": 0.11, "density_g_per_cm3": 7.46, "volume_Å3_per_atom": 24.75, "magnetic_order": "antiferromagnetic", "kind_of_order_is_decided_in_this_method": true, "net_moment_μB_per_formula_unit": 0.0, "formation_energy_with_spin_orbit_eV_per_atom": -0.191, "band_gap_with_spin_orbit_eV": 0.0, "states_at_fermi_level_with_spin_orbit_per_eV_per_atom": 0.05, "dimensions_of_bonding": 3, "is_polar": false, "nearest_neighbours_Å": {"Fe–Sb": 2.57, "Rh–Sb": 2.61}, "neighbours": {"Fe": "6 Sb (2 at 2.57, 2 at 2.58 and 2 at 2.60 Å) [octahedron, angles 84 to 96°]", "Rh": "6 Sb (2 at 2.61 and 4 at 2.63 Å) [octahedron, angles 85 to 95°]", "Sb1": "2 Rh at 2.61 Å (125° apart) and 2 Sb at 2.88 and 2.98 Å", "Sb2": "2 Fe at 2.60 Å (126° apart) and 2 Sb at 2.88 and 2.98 Å", "Sb3": "1 Fe at 2.58 Å, 1 Rh at 2.63 Å and 2 Sb at 2.88 and 2.98 Å", "Sb4": "1 Fe at 2.57 Å, 1 Rh at 2.63 Å and 2 Sb at 2.89 and 2.98 Å"}, "lowest_mixture_of_other_formulas": [{"formula": "RhSb3", "space_group": "Im-3", "share_of_atoms": 0.5, "formation_energy_eV_per_atom": -0.443, "structure_is_from": "the Materials Project"}, {"formula": "Sb", "share_of_atoms": 0.375}, {"formula": "Fe", "share_of_atoms": 0.125}], "energy_above_that_mixture_meV_per_atom": 26}, "structure": {"cell": {"a": 13.119, "b": 9.258, "c": 9.252, "beta": 135.18}, "sites": [["Fe", "4e", 0.25, 0.25, 0], ["Rh", "4f", 0.25, 0.25, 0.5], ["Sb", "4i", 0.1622, 0, 0.3146], ["Sb", "4i", 0.1598, 0, 0.0006], ["Sb", "8j", 0.0038, 0.3442, 0.8427], ["Sb", "8j", 0.1564, 0.161, 0.6594]], "relaxed_in": "r²SCAN", "before_relaxation": {"source": "a calculated one from the Alexandria database", "space_group": "C2/m", "cell": {"a": 13.095, "b": 9.28, "c": 9.267, "beta": 134.95}, "sites": [["Fe", "4e", 0.25, 0.25, 0], ["Rh", "4f", 0.25, 0.25, 0.5], ["Sb", "4i", 0.1573, 0, 0.3119], ["Sb", "4i", 0.1678, 0, 0.0081], ["Sb", "8j", 0.0063, 0.3424, 0.8428], ["Sb", "8j", 0.1575, 0.1634, 0.6636]]}}, "notes_on_the_results": {"notes": ["The relaxed crystal is itself among the listed phases, one from Alexandria.", "It has no gap, as the valence and conduction bands overlap, by at least 0.51 eV.", "With spin–orbit coupling it has no gap, as the valence and conduction bands overlap by at least 0.50 eV. Without it there is none, as they overlap by at least 0.51 eV. The two overlaps come from different k-points, so a change in them needn't all be the coupling's."]}, "run_times": {"relaxation_and_ground_state": ["The learned potential PET-OMat, first guess at the structure, which DFT may not use (16 atoms): 6 s on 4 vCPUs (AMD EPYC).", "r²SCAN single point, 14 runs: from 20 s (16 atoms, 3×3×3 k-mesh, spin-polarised) to 2.7 min (32 atoms, 48 k-points, spin-polarised, light settings) on 4 vCPUs, summing to 21 min.", "r²SCAN single point, 6 runs (spin-polarised, light settings): from 32 s (16 atoms, 96 k-points) to 71 s (32 atoms, 48 k-points) on 16 vCPUs, summing to 4.6 min.", "r²SCAN single point, 4 runs (32 atoms, spin-polarised): from 4 s (50 k-points, light settings) to 5 s (128 k-points) on one H100 GPU, summing to 17 s.", "r²SCAN relaxation (16 atoms, 105 k-points, spin-polarised, 5 steps): 5 s on one H100 GPU.", "r²SCAN relaxation (32 atoms, 48 k-points, spin-polarised, 5 steps): 64 s on 16 vCPUs (AMD EPYC).", "r²SCAN single point with band energies (32 atoms, 128 k-points, bands at 102 k-points, spin-polarised): 8 s on one H100 GPU.", "r²SCAN single point with band energies, 2 runs (32 atoms, 128 k-points, spin-polarised): 68 s (bands at 10 k-points) and 1.9 min (bands at 15 k-points) on 16 vCPUs (AMD EPYC).", "r²SCAN single point with density of states (32 atoms, 30 k-points, 240-point k-mesh for the density of states, spin-polarised): 1.8 min on 16 vCPUs (AMD EPYC).", "r²SCAN+SOC single point with density of states (32 atoms, 30 k-points, 240-point k-mesh for the density of states): 96 s on one H100 GPU.", "r²SCAN+SOC single point with band energies (32 atoms, 30 k-points, bands at 12 k-points): 55 s on one H100 GPU.", "Together these used 4.2 vCPU-hours and 3.0 min of an H100."]}}